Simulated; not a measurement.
{"formula": "NaClO4·H2O", "space_group": "C2/c", "property": "band gap under pressure", "method": {"name": "r²SCAN, from cells of slightly less and more volume with the shape and atoms relaxed, at 0 K", "program": "dft", "known_error": "In our tests of r²SCAN on nine mostly stiff crystals without moments, the gap's dE/d ln V was on average 1.0 eV from the measured one and its dE/dP 7 meV per GPa, though a soft crystal's error per GPa can be many times that."}, "notes": ["The remaining notes are on the crystal's structure and ground state.", "The gap in r²SCAN is typically 20 to 30% too narrow, by our tests."], "values": {"gap_slope_with_pressure_meV_per_GPa": 143, "gap_slope_with_log_volume_eV": -2.22, "least_direct_gap_slope_with_log_volume_eV": -2.15, "hydrostatic_bulk_modulus_GPa": 15.5}, "structure": {"cell": {"a": 15.365, "b": 5.502, "c": 10.93, "beta": 109.79}, "sites": [["Na", "4c", 0.25, 0.25, 0], ["Na", "4e", 0, 0.5392, 0.25], ["H", "8f", 0.1072, 0.426, 0.5187], ["H", "8f", 0.1467, 0.3082, 0.422], ["Cl", "8f", 0.1274, 0.0262, 0.1962], ["O", "8f", 0.068, 0.1814, 0.6459], ["O", "8f", 0.0758, 0.2485, 0.1554], ["O", "8f", 0.1274, 0.4638, 0.4461], ["O", "8f", 0.1611, 0.0158, 0.3377], ["O", "8f", 0.2044, 0.0183, 0.1493]], "relaxed_in": "r²SCAN", "starting_structure": "a measured one from the Crystallography Open Database"}, "ground_state": {"method": "r²SCAN", "program": "dft", "energy_above_hull_meV_per_atom": 46, "band_gap_eV": 6.32, "magnetic_order": "none"}, "notes_on_the_results": {"notes": ["With 2% less and more volume (steps of 0.02 in ln V), and the shape and atoms relaxed, the pressure changes by +0.33 and −0.29 GPa, which is a bulk modulus of 15.5 GPa. Each 1% of volume changes a by 0.47%, b by 0.24% and c by 0.21%, and the angles too.", "The r²SCAN gap changes by +48 meV when squeezed and by −41 meV when stretched, so dE/d ln V is −2.22 eV and dE/dP is 143.1 meV per GPa.", "The least direct gap changes by +45 meV when squeezed and by −40 meV when stretched, so its dE/d ln V is −2.15 eV and its dE/dP is 138.2 meV per GPa."]}, "run_times": {"this_property": ["r²SCAN relaxation in a fixed cell, 9 runs (36 atoms, 120 k-points): from 18 s (1 step) to 55 s (8 steps) on 16 vCPUs (AMD EPYC), summing to 5.6 min.", "r²SCAN single point with band energies, 3 runs (36 atoms, bands at 42 k-points): from 10 s (30 k-points) to 12 s (24 k-points) on 16 vCPUs (AMD EPYC), summing to 34 s.", "Together these used 99 vCPU-minutes."]}}